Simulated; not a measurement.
{"series": "Binding of C₂H₈N₂, to give M(II) with 2 × ethylenediamine, at a net charge of +2", "what_changes": "the element M", "about": "These values are gathered from the members' own records, and the series may have further members that aren't given here. A pair of members is compared in the methods that have both. The methods disagree on it if two put it in opposite orders, each by more than any stated margin, and it's otherwise too close to tell if one is within that margin. Signs are counted likewise. A percentage is null where the mean size is within the margin. Agreement between methods doesn't show that they're right.", "quantities": [{"quantity": "log₁₀ K of binding, with 12 outer waters", "methods_and_checks": ["Single points in def2-TZVPD and SMD water, with any CCSD(T) in a local approximation (DLPNO) and near its basis limit, on B3LYP-D4's structures and vibrations of the lowest forms that a learned potential proposed, at 25 °C. Any CCSD(T) has ωB97M-V's outer waters. All methods share their arrangements, which scatter by about 6 kJ/mol a solute, so small differences between members may be chance. Against 553 binding constants that were measured, or follow from measured constants, ωB97M-V's values with 12 outer waters were 2.5 powers of ten off on average (50% of their mean size), with a mean error of +1.8. The other methods' average misses were: PBE0-D3(BJ) 3.3, r²SCAN-D4 2.9, CCSD(T) 2.5 (on 131). Between like-charged cases that differ only in the ion or the ligand, the 2741 changes were off by 67% of their measured mean size, and 92% of the 1754 of a power of ten or more had the right sign. Within one oxidation state, the 2708 changes were off by 67% of their measured mean size, and 92% of the 1736 of a power of ten or more had the right sign. The check of ωB97M-V, whose marks were 2 powers of ten, 50% and 85%, was missed."], "members": [{"member": "Mn", "note": "[Mn(C₂H₈N₂)(H₂O)₄]²⁺ + C₂H₈N₂ ⇌ [Mn(C₂H₈N₂)₂(H₂O)₂]²⁺ + 2 H₂O. Its record lists a doubt.", "ωB97M-V": 5.1, "PBE0-D3(BJ)": 6.2, "r²SCAN-D4": 4.6}, {"member": "Fe", "note": "[Fe(C₂H₈N₂)(H₂O)₄]²⁺ + C₂H₈N₂ ⇌ [Fe(C₂H₈N₂)₂(H₂O)₂]²⁺ + 2 H₂O. Its record lists a doubt.", "ωB97M-V": 7.6, "PBE0-D3(BJ)": 7.9, "r²SCAN-D4": 6.8}, {"member": "Co", "note": "[Co(C₂H₈N₂)(H₂O)₄]²⁺ + C₂H₈N₂ ⇌ [Co(C₂H₈N₂)₂(H₂O)₂]²⁺ + 2 H₂O. Its record lists a doubt.", "ωB97M-V": 8.7, "PBE0-D3(BJ)": 9.0, "r²SCAN-D4": 7.9}, {"member": "Ni", "note": "[Ni(C₂H₈N₂)(H₂O)₄]²⁺ + C₂H₈N₂ ⇌ [Ni(C₂H₈N₂)₂(H₂O)₂]²⁺ + 2 H₂O. Its record lists a doubt.", "ωB97M-V": 9.7, "PBE0-D3(BJ)": 10.3, "r²SCAN-D4": 9.6}, {"member": "Cu", "note": "[Cu(C₂H₈N₂)(H₂O)₃]²⁺ + C₂H₈N₂ ⇌ [Cu(C₂H₈N₂)₂(H₂O)]²⁺ + 2 H₂O. Its record lists a doubt.", "ωB97M-V": 12.0, "PBE0-D3(BJ)": 11.9, "r²SCAN-D4": 10.6}, {"member": "Zn", "note": "[Zn(C₂H₈N₂)(H₂O)₄]²⁺ + C₂H₈N₂ ⇌ [Zn(C₂H₈N₂)₂(H₂O)₂]²⁺ + 2 H₂O. Its record lists a doubt.", "ωB97M-V": 7.6, "PBE0-D3(BJ)": 8.0, "r²SCAN-D4": 5.9, "CCSD(T)": 8.2}, {"member": "Ru", "note": "[Ru(C₂H₈N₂)(H₂O)₄]²⁺ + C₂H₈N₂ ⇌ [Ru(C₂H₈N₂)₂(H₂O)₂]²⁺ + 2 H₂O. Its record lists a doubt.", "ωB97M-V": 17.6, "PBE0-D3(BJ)": 18.7, "r²SCAN-D4": 18.5, "CCSD(T)": 19.5}, {"member": "Pd", "note": "[Pd(C₂H₈N₂)(H₂O)₂]²⁺ + C₂H₈N₂ ⇌ [Pd(C₂H₈N₂)₂]²⁺ + 2 H₂O. Its record lists a doubt.", "ωB97M-V": 19.1, "PBE0-D3(BJ)": 20.0, "r²SCAN-D4": 17.9, "CCSD(T)": 21.4}, {"member": "Cd", "note": "[Cd(C₂H₈N₂)(H₂O)₄]²⁺ + C₂H₈N₂ ⇌ [Cd(C₂H₈N₂)₂(H₂O)₂]²⁺ + 2 H₂O. Its record lists a doubt.", "ωB97M-V": 7.3, "PBE0-D3(BJ)": 8.4, "r²SCAN-D4": 6.9, "CCSD(T)": 7.9}, {"member": "Sn", "note": "[Sn(C₂H₉N₂)(OH)(H₂O)₂]²⁺ + C₂H₈N₂ ⇌ [Sn(C₂H₈N₂)(C₂H₉N₂)(OH)]²⁺ + 2 H₂O. Its record lists a doubt.", "ωB97M-V": 6.2, "PBE0-D3(BJ)": 7.3, "r²SCAN-D4": 5.7}, {"member": "Pt", "note": "[Pt(C₂H₈N₂)(H₂O)₂]²⁺ + C₂H₈N₂ ⇌ [Pt(C₂H₈N₂)₂]²⁺ + 2 H₂O. Its record lists a doubt.", "ωB97M-V": 23.6, "PBE0-D3(BJ)": 24.0, "r²SCAN-D4": 22.3, "CCSD(T)": 26.5}, {"member": "Hg", "note": "[Hg(C₂H₈N₂)(H₂O)₄]²⁺ + C₂H₈N₂ ⇌ [Hg(C₂H₈N₂)₂]²⁺ + 4 H₂O. Its record lists a doubt.", "ωB97M-V": 11.7, "PBE0-D3(BJ)": 15.0, "r²SCAN-D4": 11.1}], "agreement": {"margin": 0.5, "all methods": {"on_each_member's_sign": {"agree": 12, "disagree": 0}, "on_each_pair's_order": {"agree": 60, "disagree": 1, "too_close_to_tell": 5}}, "PBE0-D3(BJ) against ωB97M-V": {"on_each_member's_sign": {"agree": 12, "disagree": 0}, "on_each_pair's_order": {"agree": 62, "disagree": 0, "too_close_to_tell": 4}, "mean_difference": 0.875, "mean_absolute_difference_as_percent_of_the_mean_size": 7.9, "mean_absolute_difference_in_changes_between_members_as_percent_of_their_mean_size": 13.1}, "r²SCAN-D4 against ωB97M-V": {"on_each_member's_sign": {"agree": 12, "disagree": 0}, "on_each_pair's_order": {"agree": 60, "disagree": 1, "too_close_to_tell": 5}, "mean_difference": -0.7, "mean_absolute_difference_as_percent_of_the_mean_size": 7.5, "mean_absolute_difference_in_changes_between_members_as_percent_of_their_mean_size": 12.0}, "CCSD(T) against ωB97M-V": {"on_each_member's_sign": {"agree": 5, "disagree": 0}, "on_each_pair's_order": {"agree": 9, "disagree": 0, "too_close_to_tell": 1}, "mean_difference": 1.66, "mean_absolute_difference_as_percent_of_the_mean_size": 11.0, "mean_absolute_difference_in_changes_between_members_as_percent_of_their_mean_size": 14.3}}}, {"quantity": "log₁₀ K of binding, with no outer waters", "methods_and_checks": ["Single points in def2-TZVPD and SMD water, with any CCSD(T) in a local approximation (DLPNO) and near its basis limit, on B3LYP-D4's structures and vibrations of the lowest forms that a learned potential proposed, at 25 °C. Each species' form was chosen by ωB97M-V, allowing for outer waters, and so needn't be its lowest without them, or in another method. Against 553 binding constants that were measured, or follow from measured constants, ωB97M-V's values with no outer waters were 9.3 powers of ten off on average (185% of their mean size), with a mean error of +9.3. The other methods' average misses were: PBE0-D3(BJ) 10.0, r²SCAN-D4 10.1, LC-ωPBE-D3(BJ) 10.4, CCSD(T) 9.1 (on 188). Between like-charged cases that differ only in the ion or the ligand, the 2741 changes were off by 121% of their measured mean size, and 93% of the 1754 of a power of ten or more had the right sign. Within one oxidation state, the 2708 changes were off by 120% of their measured mean size, and 93% of the 1736 of a power of ten or more had the right sign. The check of ωB97M-V, whose marks were 2 powers of ten, 50% and 85%, was missed."], "members": [{"member": "Mn", "note": "[Mn(C₂H₈N₂)(H₂O)₄]²⁺ + C₂H₈N₂ ⇌ [Mn(C₂H₈N₂)₂(H₂O)₂]²⁺ + 2 H₂O. Its record lists a doubt.", "ωB97M-V": 7.3, "PBE0-D3(BJ)": 8.2, "r²SCAN-D4": 7.1, "LC-ωPBE-D3(BJ)": 9.3}, {"member": "Fe", "note": "[Fe(C₂H₈N₂)(H₂O)₄]²⁺ + C₂H₈N₂ ⇌ [Fe(C₂H₈N₂)₂(H₂O)₂]²⁺ + 2 H₂O. Its record lists a doubt.", "ωB97M-V": 8.5, "PBE0-D3(BJ)": 9.5, "r²SCAN-D4": 8.4, "LC-ωPBE-D3(BJ)": 10.7}, {"member": "Co", "note": "[Co(C₂H₈N₂)(H₂O)₄]²⁺ + C₂H₈N₂ ⇌ [Co(C₂H₈N₂)₂(H₂O)₂]²⁺ + 2 H₂O. Its record lists a doubt.", "ωB97M-V": 9.7, "PBE0-D3(BJ)": 10.7, "r²SCAN-D4": 9.7, "LC-ωPBE-D3(BJ)": 12.1}, {"member": "Ni", "note": "[Ni(C₂H₈N₂)(H₂O)₄]²⁺ + C₂H₈N₂ ⇌ [Ni(C₂H₈N₂)₂(H₂O)₂]²⁺ + 2 H₂O. Its record lists a doubt.", "ωB97M-V": 11.8, "PBE0-D3(BJ)": 12.6, "r²SCAN-D4": 12.2, "LC-ωPBE-D3(BJ)": 14.2}, {"member": "Cu", "note": "[Cu(C₂H₈N₂)(H₂O)₃]²⁺ + C₂H₈N₂ ⇌ [Cu(C₂H₈N₂)₂(H₂O)₂]²⁺ + H₂O. Its record lists a doubt.", "ωB97M-V": 15.0, "PBE0-D3(BJ)": 16.0, "r²SCAN-D4": 15.5, "LC-ωPBE-D3(BJ)": 17.3}, {"member": "Zn", "note": "[Zn(C₂H₈N₂)(H₂O)₄]²⁺ + C₂H₈N₂ ⇌ [Zn(C₂H₈N₂)₂(H₂O)₂]²⁺ + 2 H₂O. Its record lists a doubt.", "ωB97M-V": 9.8, "PBE0-D3(BJ)": 10.9, "r²SCAN-D4": 9.5, "LC-ωPBE-D3(BJ)": 12.2, "CCSD(T)": 10.4}, {"member": "Ru", "note": "[Ru(C₂H₈N₂)(H₂O)₄]²⁺ + C₂H₈N₂ ⇌ [Ru(C₂H₈N₂)₂(H₂O)₂]²⁺ + 2 H₂O. Its record lists a doubt.", "ωB97M-V": 20.2, "PBE0-D3(BJ)": 21.7, "r²SCAN-D4": 21.7, "LC-ωPBE-D3(BJ)": 21.8, "CCSD(T)": 22.2}, {"member": "Pd", "note": "[Pd(C₂H₈N₂)(H₂O)₂]²⁺ + C₂H₈N₂ ⇌ [Pd(C₂H₈N₂)₂]²⁺ + 2 H₂O. Its record lists a doubt.", "ωB97M-V": 24.7, "PBE0-D3(BJ)": 26.6, "r²SCAN-D4": 25.7, "LC-ωPBE-D3(BJ)": 27.1, "CCSD(T)": 27.0}, {"member": "Cd", "note": "[Cd(C₂H₈N₂)(H₂O)₄]²⁺ + C₂H₈N₂ ⇌ [Cd(C₂H₈N₂)₂(H₂O)₂]²⁺ + 2 H₂O. Its record lists a doubt.", "ωB97M-V": 9.7, "PBE0-D3(BJ)": 10.7, "r²SCAN-D4": 9.5, "LC-ωPBE-D3(BJ)": 11.6, "CCSD(T)": 10.3}, {"member": "Sn", "note": "[Sn(C₂H₉N₂)(OH)(H₂O)₃]²⁺ + C₂H₈N₂ ⇌ [Sn(C₂H₈N₂)(C₂H₉N₂)(OH)]²⁺ + 3 H₂O. Its record lists a doubt.", "ωB97M-V": 10.9, "PBE0-D3(BJ)": 12.0, "r²SCAN-D4": 11.2, "LC-ωPBE-D3(BJ)": 13.5, "CCSD(T)": 12.6}, {"member": "Pt", "note": "[Pt(C₂H₈N₂)(H₂O)₂]²⁺ + C₂H₈N₂ ⇌ [Pt(C₂H₈N₂)₂]²⁺ + 2 H₂O. Its record lists a doubt.", "ωB97M-V": 29.1, "PBE0-D3(BJ)": 31.3, "r²SCAN-D4": 29.9, "LC-ωPBE-D3(BJ)": 31.8, "CCSD(T)": 32.0}, {"member": "Hg", "note": "[Hg(C₂H₈N₂)(H₂O)₃]²⁺ + C₂H₈N₂ ⇌ [Hg(C₂H₈N₂)₂]²⁺ + 3 H₂O. Its record lists a doubt.", "ωB97M-V": 17.2, "PBE0-D3(BJ)": 18.9, "r²SCAN-D4": 17.1, "LC-ωPBE-D3(BJ)": 19.9, "CCSD(T)": 20.1}], "agreement": {"margin": 0.5, "all methods": {"on_each_member's_sign": {"agree": 12, "disagree": 0}, "on_each_pair's_order": {"agree": 63, "disagree": 0, "too_close_to_tell": 3}}, "PBE0-D3(BJ) against ωB97M-V": {"on_each_member's_sign": {"agree": 12, "disagree": 0}, "on_each_pair's_order": {"agree": 63, "disagree": 0, "too_close_to_tell": 3}, "mean_difference": 1.27, "mean_absolute_difference_as_percent_of_the_mean_size": 8.7, "mean_absolute_difference_in_changes_between_members_as_percent_of_their_mean_size": 6.3}, "r²SCAN-D4 against ωB97M-V": {"on_each_member's_sign": {"agree": 12, "disagree": 0}, "on_each_pair's_order": {"agree": 63, "disagree": 0, "too_close_to_tell": 3}, "mean_difference": 0.3, "mean_absolute_difference_as_percent_of_the_mean_size": 3.1, "mean_absolute_difference_in_changes_between_members_as_percent_of_their_mean_size": 8.3}, "LC-ωPBE-D3(BJ) against ωB97M-V": {"on_each_member's_sign": {"agree": 12, "disagree": 0}, "on_each_pair's_order": {"agree": 63, "disagree": 0, "too_close_to_tell": 3}, "mean_difference": 2.3, "mean_absolute_difference_as_percent_of_the_mean_size": 15.9, "mean_absolute_difference_in_changes_between_members_as_percent_of_their_mean_size": 4.8}, "CCSD(T) against ωB97M-V": {"on_each_member's_sign": {"agree": 7, "disagree": 0}, "on_each_pair's_order": {"agree": 20, "disagree": 0, "too_close_to_tell": 1}, "mean_difference": 1.86, "mean_absolute_difference_as_percent_of_the_mean_size": 10.7, "mean_absolute_difference_in_changes_between_members_as_percent_of_their_mean_size": 12.4}}}, {"quantity": "the product's shortest bond from the centre to that ligand, in Å", "methods_and_checks": ["B3LYP-D4 in C-PCM water, with no outer waters. Each species' form was chosen by ωB97M-V, allowing for outer waters, and so needn't be its lowest without them, or in another method."], "members": [{"member": "Mn", "note": "In [Mn(C₂H₈N₂)₂(H₂O)₂]²⁺.", "B3LYP-D4": 2.265}, {"member": "Fe", "note": "In [Fe(C₂H₈N₂)₂(H₂O)₂]²⁺.", "B3LYP-D4": 2.189}, {"member": "Co", "note": "In [Co(C₂H₈N₂)₂(H₂O)₂]²⁺.", "B3LYP-D4": 2.157}, {"member": "Ni", "note": "In [Ni(C₂H₈N₂)₂(H₂O)₂]²⁺.", "B3LYP-D4": 2.107}, {"member": "Cu", "note": "In [Cu(C₂H₈N₂)₂(H₂O)₂]²⁺.", "B3LYP-D4": 2.05}, {"member": "Zn", "note": "In [Zn(C₂H₈N₂)₂(H₂O)₂]²⁺.", "B3LYP-D4": 2.137}, {"member": "Ru", "note": "In [Ru(C₂H₈N₂)₂(H₂O)₂]²⁺.", "B3LYP-D4": 2.096}, {"member": "Pd", "note": "In [Pd(C₂H₈N₂)₂]²⁺.", "B3LYP-D4": 2.067}, {"member": "Cd", "note": "In [Cd(C₂H₈N₂)₂(H₂O)₂]²⁺.", "B3LYP-D4": 2.336}, {"member": "Sn", "note": "In [Sn(C₂H₈N₂)(C₂H₉N₂)(OH)]²⁺.", "B3LYP-D4": 2.352}, {"member": "Pt", "note": "In [Pt(C₂H₈N₂)₂]²⁺.", "B3LYP-D4": 2.073}, {"member": "Hg", "note": "In [Hg(C₂H₈N₂)₂]²⁺.", "B3LYP-D4": 2.307}]}]}